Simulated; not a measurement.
{"formula": "Mg3Zn5Ga2", "space_group": "C2/c", "property": "optical response and colour of a metal", "method": {"name": "r²SCAN", "program": "dft", "known_error": "In our tests on 21 metals, its reflectance near 633 nm missed the measured one by 4 percentage points in the median, but by 19 to 28 in copper, TiN and AuAl₂, and in an earlier test by 38 in VN."}, "notes": ["The spectrum is that of independent particles, without local fields or spin–orbit coupling. The free electrons' damping isn't calculated, but taken as 0.1 eV. The transitions between bands are smeared by 0.1 eV, and their lifetimes, which would smooth peaks and dips, are left out.", "A reflectance is a flat surface's at normal incidence, and the colour is that of its mirror reflection in daylight. They and ε are means over polarisations. The film is free-standing and has that mean ε, and the sunlight is AM1.5G. The sphere is far smaller than the wavelength, and a value for a range is a mean over photon energy.", "The lowest plasmon is taken as the first energy at which ε₁ rises through zero with an ε₂ under 2, or under 5 if that zero is sharp. The strongest peak of energy loss can lie far higher. Over 8 eV ε₁ often grazes zero, so the plasmon can be many eV wide, and another zero could have counted. Its energy hasn't been tested against measurement.", "The remaining notes are on the crystal's structure and ground state.", "The crystal's structure is within 0.1 Å of space group Ibam."], "values": {"unscreened_plasma_energy_of_free_electrons_eV": 5.51, "least_unscreened_plasma_energy_over_polarisations_eV": 4.82, "polarisation_of_plasmon_and_onset": "in the direction in which the crystal conducts best", "lowest_plasmon_eV": 12.4, "interband_onset_eV": null, "reflectance_percent": {"450 nm": 83, "550 nm": 83, "633 nm": 83, "650 nm": 83}, "permittivity_at_633_nm": {"ε1": -36, "ε2": 28}, "interband_ε2": {"0.5 eV": 162, "0.75 eV": 114, "1 eV": 95, "1.25 eV": 80, "1.5 eV": 55, "2 eV": 27, "3 eV": 8.8, "5 eV": 1.7}, "plasmonic_quality_−ε1/ε2_at_633_nm": 1.3, "colour_CIELAB": {"L*": 93, "a*": 0, "b*": 0, "C*": 0}, "sunlight_absorbed_by_an_opaque_piece_percent": 18, "daylight_through_a_10_nm_film_percent": 12, "width_of_hyperbolic_range_eV": 0.0, "absorption_of_a_small_sphere_in_water_um2_per_um3": {"400 to 700 nm": 5.7, "700 to 1350 nm": 1.5}, "mean_interband_ε2_from_800_to_2500_nm": 96}, "structure": {"cell": {"a": 8.395, "b": 19.598, "c": 5.62, "beta": 131.87}, "sites": [["Mg", "4e", 0, 0.0001, 0.25], ["Mg", "8f", 0.1562, 0.2726, 0.1563], ["Zn", "4e", 0, 0.1559, 0.25], ["Zn", "4e", 0, 0.5002, 0.25], ["Zn", "4e", 0, 0.8442, 0.25], ["Zn", "8f", 0.2237, 0.4137, 0.2245], ["Ga", "8f", 0.1664, 0.3766, 0.6671]], "relaxed_in": "r²SCAN", "starting_structure": "a calculated one from the Alexandria database"}, "ground_state": {"method": "r²SCAN", "program": "dft", "energy_above_hull_meV_per_atom": 131, "magnetic_order": "none"}, "notes_on_the_results": {"notes": ["The free electrons' plasma energy is 5.51 eV (6.2 along c, 5.5 perpendicular to the bc plane and 4.8 along b). The plasmon is given for light polarised in the direction in which the crystal conducts best. With the transitions between bands, the lowest plasmon lies at 12.40 eV, where that polarisation's ε₁ rises through zero and ε₂, with the free electrons' part, is 0.35.", "For light polarised in the direction in which the crystal conducts best, the ε₂ of the transitions between bands is already over 1 at 0.3 eV, the lowest energy that is looked at, so no onset is given. A clear window, in which it stays under 1 just above the plasmon, is looked for only where the plasmon lies under 5 eV.", "At 633 nm, depending on the polarisation, the reflectance runs from 79 to 88%, a contrast of 9 points.", "The absorption of a small sphere of it in water has no strong, clear peak between 0.5 and 5 eV, but rises to 78 μm² per μm³ by 5 eV. The sphere's plasmon needs ε₁ near −3.5 and a small ε₂."]}, "run_times": {"this_property": ["r²SCAN single point with independent-particle optics (20 atoms, 180 k-points, 221 bands, k·p interpolation between the k-points): 2.6 min on 16 vCPUs (Intel Xeon)."]}}